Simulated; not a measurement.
{"formula": "NaCd2F5", "space_group": "Cmcm", "property": "electric field gradients and quadrupole couplings", "method": {"name": "r²SCAN", "program": "dft", "known_error": "In our tests on 74 crystals, 83 quadrupole couplings of various elements lay typically 10% from the measured ones, and within 25% four times in five, though small ones can be far off."}, "notes": ["The gradients are for atoms at rest. Vzz is the tensor's principal value of largest size. A coupling is the size of eQVzz/h, for the isotope's tabulated quadrupole moment Q (Stone, IAEA, INDC(NDS)-0833, 2021). A site's number counts its element's sites in the structure's order.", "The remaining notes are on the crystal's structure and ground state.", "The gap of a halide in r²SCAN is typically 25 to 35% too narrow, by our tests."], "caution": "Some of these results are doubtful; see the notes after them.", "values": {"sites": {"Na": {"Vzz_1e21_V_per_m2": 0.77, "asymmetry": 0.1, "Vzz_axis": "along a", "isotope": "23Na", "quadrupole_coupling_size_MHz": 1.93, "highest_NQR_line_MHz": 0.968}, "Cd": {"Vzz_1e21_V_per_m2": -3.9, "asymmetry": 0.75}, "F1": {"Vzz_1e21_V_per_m2": 6.44, "asymmetry": 0.32}, "F2": {"Vzz_1e21_V_per_m2": -4.96, "asymmetry": 0.96}, "F3": {"Vzz_1e21_V_per_m2": 5.03, "asymmetry": 0.98}}}, "structure": {"cell": {"a": 4.26, "b": 11.258, "c": 11.087}, "sites": [["Na", "4c", 0, 0.1906, 0.25], ["Cd", "8f", 0, 0.1376, 0.5664], ["F", "4c", 0, 0.7808, 0.25], ["F", "8f", 0, 0.05, 0.1124], ["F", "8f", 0, 0.3008, 0.0659]], "relaxed_in": "r²SCAN", "starting_structure": "a calculated one from the Alexandria database"}, "ground_state": {"method": "r²SCAN", "program": "dft", "energy_above_hull_meV_per_atom": 56, "magnetic_order": "none"}, "notes_on_the_results": {"notes": ["Where the asymmetry is near 1, Vzz's sign and axis say little."]}, "run_times": {"this_property": ["r²SCAN single point with electric field gradients (16 atoms, 180 k-points): 23 s on 4 vCPUs (Intel Xeon)."]}}